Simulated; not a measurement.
{"formula": "Cs4SnO4", "space_group": "P2_1/c", "property": "electronic permittivity and Born charges", "method": {"name": "HSE06 perturbation theory, with the ions held, on the structure from r²SCAN+rVV10", "program": "dft", "known_error": "In our tests of HSE06 on 19 crystals without moments, the electronic permittivity was typically 2% from the measured one, and at worst 35% too low."}, "notes": ["The indices and the reflectance, at normal incidence, hold well below the gap and above the vibrations, and the polarisability is by Clausius and Mossotti's relation. A single permittivity is a mean over directions, and the single index and the reflectance follow from the mean electronic permittivity. The principal indices are listed lowest first, and the birefringence is their spread.", "Tensors have x along a and y in the plane of a and b, and a Born tensor is that of the atom at its site's listed position, with a row for each direction of the field. An element's sites are numbered in the structure's order.", "The structure's stability wasn't tested in HSE06.", "The values leave out spin–orbit coupling.", "The remaining notes are on the crystal's structure and ground state.", "The gap in r²SCAN+rVV10 is typically 20 to 30% too narrow, by our tests."], "caution": "Some of these results are doubtful; see the notes after them.", "structure": {"cell": {"a": 11.756, "b": 7.211, "c": 11.526, "beta": 111.82}, "sites": [["Cs", "4e", 0.068, 0.078, 0.2108], ["Cs", "4e", 0.1549, 0.6171, 0.0744], ["Cs", "4e", 0.3753, 0.6722, 0.8933], ["Cs", "4e", 0.4184, 0.1767, 0.7869], ["Sn", "4e", 0.2387, 0.1208, 0.9885], ["O", "4e", 0.0812, 0.2251, 0.9802], ["O", "4e", 0.2068, 0.5171, 0.3315], ["O", "4e", 0.3166, 0.5368, 0.6379], ["O", "4e", 0.3508, 0.1692, 0.5005]], "relaxed_in": "r²SCAN+rVV10", "starting_structure": "a measured one from the Crystallography Open Database"}, "values": {"electronic_permittivity": 3.06, "refractive_index": 1.75, "principal_refractive_indices": [1.742, 1.746, 1.763], "birefringence": 0.021, "reflectance_below_the_gap": 0.074, "electronic_polarisability_Å3_per_formula_unit": 22.1, "electronic_permittivity_tensor": [[3.05, 0, -0.02], [0, 3.03, 0], [-0.02, 0, 3.1]], "born_charges_e": [{"site": "Cs1", "mean": 1.31, "tensor": [[1.37, 0.2, -0.09], [0.17, 1.11, 0.17], [-0.06, 0.18, 1.45]]}, {"site": "Cs2", "mean": 1.36, "tensor": [[1.32, -0.09, 0], [-0.04, 1.53, 0], [0, -0.02, 1.23]]}, {"site": "Cs3", "mean": 1.35, "tensor": [[1.27, -0.09, 0.07], [-0.11, 1.5, -0.05], [0.03, -0.02, 1.28]]}, {"site": "Cs4", "mean": 1.32, "tensor": [[1.43, -0.09, -0.11], [-0.11, 1.11, -0.11], [-0.09, -0.13, 1.41]]}, {"site": "Sn", "mean": 2.9, "tensor": [[2.83, 0.03, -0.01], [0.04, 2.89, 0.05], [-0.01, -0.02, 2.99]]}, {"site": "O1", "mean": -2.05, "tensor": [[-2.46, 0.29, 0], [0.28, -1.89, -0.01], [0.01, 0.01, -1.81]]}, {"site": "O2", "mean": -2.05, "tensor": [[-1.89, -0.12, 0.16], [-0.17, -1.95, 0.42], [0.19, 0.35, -2.31]]}, {"site": "O3", "mean": -2.06, "tensor": [[-1.72, -0.03, -0.12], [-0.03, -2.1, -0.39], [-0.14, -0.37, -2.36]]}, {"site": "O4", "mean": -2.08, "tensor": [[-2.15, 0.46, 0.09], [0.47, -2.2, -0.01], [0.06, -0.02, -1.88]]}]}, "ground_state": {"method": "r²SCAN+rVV10", "program": "dft", "energy_above_hull_meV_per_atom": 0, "magnetic_order": "none"}, "notes_on_the_results": {"notes": ["Those differ slightly, which adds to the error of any difference between the runs, and can by itself fail a check.", "The field's k-mesh was a little too coarse. So HSE06's response is corrected by two thirds of the change that r²SCAN shows from that mesh to a converged one, since HSE06's electronic permittivity changed by about that share in our tests. Uncorrected, the mean electronic permittivity is 3.04.", "The remaining notes are on the crystal's structure and ground state.", "An estimate puts this formula's other structure higher. It rests on a stored DFT result in the DFT code's r²SCAN, shifted by a fit to the scale of the DFT code's r²SCAN+rVV10. Only the shift depends on a structure that a learned potential relaxed."]}, "run_times": {"this_property": ["HSE06 single point (36 atoms, 4 k-points): 44 s on 16 vCPUs (Intel Xeon).", "HSE06 DFPT permittivity and Born charges with their ground state (36 atoms, 4 k-points): 40 min on 32 vCPUs (Intel Xeon).", "r²SCAN DFPT permittivity and Born charges with their ground state (36 atoms, 4 k-points): 4.8 min on 16 vCPUs (Intel Xeon).", "r²SCAN DFPT permittivity and Born charges with their ground state (36 atoms, 12 k-points, further k-points of its own for the field's response): 70 s on 16 vCPUs (AMD EPYC).", "Together these used 23 vCPU-hours."]}}